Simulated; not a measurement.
{"formula": "BaInBi2", "space_group": "P4/nmm", "property": "relaxed structure and formation energy", "method": {"name": "r²SCAN+rVV10", "program": "dft"}, "notes": ["The hull is built from a list of measured and predicted phases of these elements, in the same method. Most of those were relaxed by a learned potential and then loosely by DFT, which in a few left the potential's cell as it was.", "Without spin–orbit coupling, which lowers free atoms of Tl, Pb, Bi and Po, the cohesive energy is too high.", "The states at the Fermi level are averaged over about 0.1 eV.", "A label such as Bi1 counts that element's sites, in the structure's order.", "The formation energy is relative to bcc Ba, fcc In and rhombohedral Bi."], "structure": {"origin_choice": 2, "cell": {"a": 5, "c": 11.137}, "sites": [["Ba", "2c", 0.25, 0.25, 0.2682], ["In", "2a", 0.75, 0.25, 0], ["Bi", "2b", 0.75, 0.25, 0.5], ["Bi", "2c", 0.25, 0.25, 0.8386]], "relaxed_in": "r²SCAN+rVV10", "before_relaxation": {"source": "a calculated one from the Alexandria database", "space_group": "P4/nmm", "origin_choice": 2, "cell": {"a": 5.073, "c": 11.215}, "sites": [["Ba", "2c", 0.25, 0.25, 0.2666], ["In", "2a", 0.75, 0.25, 0], ["Bi", "2b", 0.75, 0.25, 0.5], ["Bi", "2c", 0.25, 0.25, 0.8338]]}}, "values": {"formation_energy_eV_per_atom": -0.568, "energy_above_hull_meV_per_atom": 75, "cohesive_energy_eV_per_atom": 3.06, "band_gap_eV": 0.0, "states_at_fermi_level_per_eV_per_atom": 0.37, "unenhanced_sommerfeld_coefficient_mJ_per_K2_per_mol_of_atoms": 0.86, "density_g_per_cm3": 7.99, "volume_Å3_per_atom": 34.8, "magnetic_order": "none", "formation_energy_with_spin_orbit_eV_per_atom": -0.565, "band_gap_with_spin_orbit_eV": 0.0, "states_at_fermi_level_with_spin_orbit_per_eV_per_atom": null, "dimensions_of_bonding": 3, "is_polar": false, "nearest_neighbours_Å": {"In–Bi": 3.08, "Bi–Bi": 3.54, "Ba–Bi": 3.59}, "neighbours": {"Ba": "8 Bi (4 at 3.59 and 4 at 3.73 Å) and 4 In at 3.89 Å [distorted cuboctahedron]", "In": "4 Bi at 3.08 Å, 4 In at 3.54 Å and 4 Ba at 3.89 Å", "Bi1": "4 Bi at 3.54 Å and 4 Ba at 3.59 Å", "Bi2": "4 In at 3.08 Å and 4 Ba at 3.73 Å"}, "lowest_mixture_of_other_formulas": [{"formula": "BaIn2Bi2", "space_group": "P2_1/m", "share_of_atoms": 0.625, "formation_energy_eV_per_atom": -0.538, "structure_is_by_analogy": true}, {"formula": "BaBi2", "space_group": "P2_1/m", "share_of_atoms": 0.375, "formation_energy_eV_per_atom": -0.817, "structure_is_by_analogy": true}], "energy_above_that_mixture_meV_per_atom": 75}, "notes_on_the_results": {"notes": ["DFT reaches this structure both by itself and after a learned potential has taken the relaxation's first steps. No distortion of lower symmetry was looked for, except any that an order of spins or orbitals brings, so the crystal may be unstable against one.", "The values with spin–orbit coupling rest on a further run, with no atom moved. All the others leave it out. Its states at the Fermi level have no value with spin–orbit coupling, since the further runs, on their own k-points, don't agree well enough with the ground state.", "Another structure of this formula, one from Alexandria in space group C2/c, lies 33 meV per atom below the crystal. That structure has a formation energy of −0.601 eV per atom and 35.2 Å³ per atom, and is listed with 8 atoms in its primitive cell. On its own mesh of k-points, that structure's gap is zero in r²SCAN+rVV10.", "No lower state came from starting with parallel or opposed spins."], "on_the_method": {"known_error": "On compounds with a large volume per atom in our tests, it missed measured formation enthalpies by 0.06 eV per atom and volumes by 1.7% on average. Its competing phases and elements may have used any of our builds. Put on one zero, their energies agreed within 0.13 meV per atom in nine of ten, but about one magnetic run in fifty ended in another state."}}, "run_times": {"relaxation_and_ground_state": ["The learned potential PET-MAD, first guess at the structure, which DFT may not use (8 atoms): 17 s on 4 vCPUs (AMD EPYC).", "r²SCAN+rVV10 single point, 7 runs (8 atoms): from 10 s (128 k-points, light settings) to 23 s (128 k-points, spin-polarised, light settings) on 4 vCPUs (Intel Xeon), summing to 1.9 min.", "r²SCAN+rVV10 single point, 3 runs (16 atoms, 64 k-points, spin-polarised, light settings): 11 to 16 s each on 16 vCPUs (Intel Xeon), summing to 42 s.", "r²SCAN+rVV10 relaxation, 2 runs (8 atoms, 128 k-points): 9 s (2 steps) and 16 s (7 steps) on 16 vCPUs (Intel Xeon).", "r²SCAN+rVV10 relaxation (8 atoms, 64 k-points, 5 steps): 18 s on 4 vCPUs (Intel Xeon).", "r²SCAN+rVV10 single point with band energies (8 atoms, 192 k-points, bands at 102 k-points): 11 s on 16 vCPUs (Intel Xeon).", "r²SCAN+rVV10 single point with density of states (8 atoms, 64 k-points, 512-point k-mesh for the density of states): 20 s on 4 vCPUs (Intel Xeon).", "r²SCAN+rVV10+SOC single point with density of states (8 atoms, 64 k-points, 512-point k-mesh for the density of states): 24 s on 16 vCPUs (Intel Xeon).", "Together these used 39 vCPU-minutes."]}}